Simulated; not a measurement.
{"formula": "CaHg2Br6", "space_group": "C2/c", "property": "orbital make-up of the electronic states", "method": {"name": "r²SCAN+rVV10, with Löwdin's projections of the states", "program": "our DFT code", "known_error": "In our tests on 61 crystals, our DFT code and VASP agreed within 0.05 eV on a centre and 1 point on a share nine times in ten, but another choice of orbitals often changes a share by 10 to 60% of itself, and typically moves a centre by 0.1 eV, or by 0.3 for an early metal's d and 0.7 for a metal's p."}, "notes": ["Our DFT code projects the states on free atoms' orbitals, made orthogonal by Löwdin's method, and our own script averages over energy, so counts and shares are approximate.", "A shell's centre is the mean energy of the middle 80% of its filled states, over all its element's atoms, and its marks are the means around their 10% and 90% points. Its count includes its share of the bonds, so a formally empty shell has one too.", "Energies are from the valence-band top, and states are counted down to −17 eV. A shell may have gaps between its marks, so its centre is a mean and needn't be a level. Weight in a distant band can pull a mark far out, and the centre too.", "The shares of the highest filled and the lowest empty state are means over any states that are degenerate with them. Those within 0.3 eV can differ, since a flatter band nearby can outweigh that state.", "The empty d shell of Ca is projected on for the shares, and not for the counts.", "The d shell of Ca is wide enough to take in part of the neighbours' states, so its weight in the filled states can be too high.", "These states are calculated without spin–orbit coupling, which would split Br 4p and Hg 5d.", "The remaining notes are on the crystal's structure and ground state.", "The gap of a halide in r²SCAN+rVV10 is typically 25 to 35% too narrow, by our tests.", "With spin–orbit coupling a gap in r²SCAN+rVV10 is usually too narrow, so it needn't be nearer the real one than the gap without."], "caution": "Some of these results are doubtful; see the notes after them.", "values": {"filled_shells": {"Hg 5d": {"electrons_per_atom": 10.0, "centre_eV": -5.64, "lower_mark_eV": -6.0, "upper_mark_eV": -4.2}, "Br 4p": {"electrons_per_atom": 5.6, "centre_eV": -1.44, "lower_mark_eV": -3.7, "upper_mark_eV": -0.4}}, "shares_within_0.3_eV_of_the_valence_band_top_percent": {"Br 4p": 95, "Hg 5d": 4, "Ca 3d": 1, "the rest": 1}, "shares_within_0.3_eV_of_the_conduction_band_bottom_percent": {"Br 4p": 34, "Ca 3d": 2, "Hg 5d": 1, "the rest": 64}, "shares_of_the_highest_filled_state_percent": {"Br 4p": 96, "Hg 5d": 4}, "shares_of_the_lowest_empty_state_percent": {"Br 4p": 30, "Ca 3d": 1, "Hg 5d": 1, "the rest": 68}}, "structure": {"cell": {"a": 13.224, "b": 12.247, "c": 7.296, "beta": 99.97}, "sites": [["Ca", "4e", 0, 0.0945, 0.25], ["Hg", "8f", 0.1679, 0.4141, 0.3154], ["Br", "8f", 0.119, 0.0822, 0.622], ["Br", "8f", 0.1257, 0.2474, 0.0997], ["Br", "8f", 0.1191, 0.3981, 0.6462]], "relaxed_in": "r²SCAN+rVV10", "starting_structure": "a calculated one from the Alexandria database"}, "ground_state": {"method": "r²SCAN+rVV10", "program": "our DFT code", "energy_above_hull_meV_per_atom": 50, "magnetic_order": "none"}, "notes_on_the_results": {"notes": ["The rest of the states lies in shells that aren't named, such as most elements' outer s, or in no orbital, as between the atoms. At the conduction-band bottom it is so large that the named shells are a poor description. Most metals' empty p shells aren't projected on, so their neighbours' counts and shares take in part of that weight."]}, "run_times": {"this_property": ["Our DFT code, r²SCAN+rVV10 single point with density of states, 2 runs (18 atoms, 36 k-points, 392-point k-mesh for the density of states): 60 to 90 s each on 16 vCPUs (Intel Xeon).", "Of these, the runs added for the analysis of the shells (methods run: r²SCAN+rVV10) used 24 vCPU-minutes.", "Of these, the runs added for the analysis of the band edges (methods run: r²SCAN+rVV10) used 16 vCPU-minutes.", "A calculation may also rest on runs that weren't added for it."]}}